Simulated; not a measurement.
{"formula": "AlSb", "space_group": "P6_3mc", "property": "dielectric response", "method": {"name": "r²SCAN perturbation theory for the field, and r²SCAN+rVV10 finite displacements for the vibrations, at 0 K", "program": "dft", "known_error": "In our tests against measurements, in r²SCAN, electronic permittivities of main-group and closed-shell compounds were typically 4% too high (65 crystals), and static ones under 20 were 4% off (85, mostly measured at room temperature)."}, "notes": ["In our tests on crystals that have gaps under 1.5 eV and no Pb or Bi, the electronic permittivity was up to 40% off.", "The indices and the reflectance, at normal incidence, hold well below the gap and above the vibrations, and the polarisability is by Clausius and Mossotti's relation. A single permittivity is a mean over directions, and the single index and the reflectance follow from the mean electronic permittivity. The principal indices are listed lowest first, and the birefringence is their spread.", "Tensors have x along a and y in the plane of a and b, and a Born tensor is that of the atom at its site's listed position, with a row for each direction of the field.", "The listed frequencies are harmonic, at Γ and transverse, with each degenerate set given once. Stability away from Γ wasn't calculated.", "The static permittivity is for a cell that keeps its shape, so it leaves out any part from a piezoelectric strain.", "The values leave out spin–orbit coupling.", "The remaining notes are on the crystal's structure and ground state.", "The gap in r²SCAN+rVV10 is typically 20 to 30% too narrow, by our tests.", "With spin–orbit coupling a gap in r²SCAN+rVV10 is usually too narrow, so it needn't be nearer the real one than the gap without."], "caution": "Some of these results are doubtful; see the notes after them.", "structure": {"cell": {"a": 4.339, "c": 7.156}, "sites": [["Al", "2b", "1/3", "2/3", 0], ["Sb", "2b", "1/3", "2/3", 0.3736]], "relaxed_in": "r²SCAN+rVV10", "starting_structure": "a calculated one from the Materials Project"}, "values": {"static_permittivity": 11.3, "electronic_permittivity": 10.0, "ionic_permittivity": 1.28, "refractive_index": 3.16, "principal_refractive_indices": [3.139, 3.139, 3.208], "birefringence": 0.069, "reflectance_below_the_gap": 0.27, "electronic_polarisability_Å3_per_formula_unit": 10.4, "static_permittivity_tensor": [[11.1, 0, 0], [0, 11.1, 0], [0, 0, 11.7]], "electronic_permittivity_tensor": [[9.85, 0, 0], [0, 9.85, 0], [0, 0, 10.3]], "born_charges_e": [{"site": "Al", "mean": 1.83, "tensor": [[1.78, 0, 0], [0, 1.78, 0], [0, 0, 1.92]]}, {"site": "Sb", "mean": -1.83, "tensor": [[-1.78, 0, 0], [0, -1.78, 0], [0, 0, -1.92]]}], "infrared_active_frequencies_cm-1": [316, 316], "permittivity_that_each_adds": [0.47, 0.81], "other_optical_frequencies_cm-1": [49, 154, 306, 328], "highest_polar_longitudinal_frequency_cm-1": 337}, "measured": ["Measured on AlSb (cubic, F-43m): electronic permittivity 9.88.", "Measured on AlSb (cubic, F-43m): electronic permittivity 10.24.", "Measured on AlSb (zincblende, F-43m): electronic permittivity 9.88 (300 K).", "Measured on AlSb (F-43m): highest zone-centre phonon 319 cm⁻¹ (infrared reststrahlen reflectivity).", "Measured on AlSb (zincblende, F-43m): refractive index 3.4 (at 785 nm).", "Measured on AlSb (cubic, F-43m): refractive index 3.2 (at 5000 nm).", "Measured on AlSb (F-43m): static permittivity 12.04.", "Measured on AlSb (zincblende, F-43m): static permittivity 11.", "Measured on AlSb (F-43m): static permittivity 11 (300 K).", "Measured on AlSb (F-43m): zone-centre LO phonon 339.6 cm⁻¹ (Raman).", "Measured on AlSb (F-43m): zone-centre LO phonon 340 cm⁻¹ (single crystal, 300 K, p-type, infrared reflectivity).", "Measured on AlSb (zincblende, F-43m): zone-centre LO phonon 340 cm⁻¹."], "ground_state": {"method": "r²SCAN+rVV10", "program": "dft", "energy_above_hull_meV_per_atom": 7, "magnetic_order": "none"}, "notes_on_the_results": {"notes": ["The least direct gap is only 1.41 eV in r²SCAN, whose gaps are usually too narrow, so the electronic permittivity and the figures that follow from it may be too large. In our tests r²SCAN's ε∞ was 7% above measurement in GaAs, but 29% in Cu₂O, whose band edge has d states.", "Of the 1.28 that the ions add to the mean permittivity, 0.81 comes from the vibration at 316 cm⁻¹ (kinetic energy 82% Al and 18% Sb) and 0.47 from that at 316 cm⁻¹ (82% Al and 18% Sb). The polar vibrations' mean frequency, weighted by what each adds and taken over inverse squares, is 316 cm⁻¹.", "The lowest optical vibration's kinetic energy is 83% Sb and 17% Al, and the highest one's 99% Al.", "The remaining notes are on the crystal's structure and ground state.", "The crystal lies 7 meV per atom above another structure of this formula, a measured one (COD 9008832) in space group F-43m."]}, "run_times": {"this_property": ["r²SCAN+rVV10 finite-difference Γ-point phonons with their ground state (4 atoms, 245 k-points): 13 s on 16 vCPUs (AMD EPYC).", "r²SCAN DFPT permittivity and Born charges with their ground state (4 atoms, 245 k-points, 600-point k-mesh for the density and further k-points of its own for the field's response): 35 s on 4 vCPUs (AMD EPYC).", "Together these used 5.8 vCPU-minutes."]}}